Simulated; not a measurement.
{"formula": "ZnSc4Se3", "space_group": "Cmmm", "property": "Bader charges", "method": {"name": "r²SCAN, with Bader's analysis of the density", "program": "our DFT code", "known_error": "In our tests on over 100 crystals, our DFT code's and VASP's mean charges of an element differed by 0.01 e in the median, and by about 0.3 e at most, in perchlorates, where our DFT code's match a calculation with all the electrons."}, "notes": ["Sites are numbered by element in the order of the structure's list, and are given only where an element's atoms differ by 0.05 e or more.", "A Bader charge is not an oxidation state: in a salt it's usually smaller, and in an alloy it also counts how the atoms share the space.", "Our own script averages the atoms' charges, and gives any maximum of the density on a bond between two like atoms of a non-metal or metalloid to those atoms.", "Electrons between the atoms, as in an electride, count as an atom's unless the density has a maximum there."], "structure": {"cell": {"a": 7.914, "b": 10.969, "c": 3.767}, "sites": [["Zn", "2a", 0, 0, 0], ["Sc", "4h", 0.2442, 0, 0.5], ["Sc", "4i", 0, 0.2416, 0], ["Se", "2b", 0.5, 0, 0], ["Se", "4f", 0.25, 0.25, 0.5]], "relaxed_in": "r²SCAN", "starting_structure": "a calculated one from the Alexandria database"}, "values": {"mean_charges_e": {"Zn": -1.79, "Sc": 1.57, "Se": -1.49}, "charges_of_unlike_sites_e": {"Se1": -1.45, "Se2": -1.51}, "mean_basin_volumes_Å3": {"Zn": 28.5, "Sc": 11.8, "Se": 29.3}}, "ground_state": {"method": "r²SCAN", "program": "our DFT code", "energy_above_hull_meV_per_atom": 45, "magnetic_order": "none"}, "run_times": {"this_property": ["Our DFT code, r²SCAN single point with Bader charges (8 atoms, 600 k-points): 30 s on 4 vCPUs (AMD EPYC)."]}}